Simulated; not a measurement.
{"material": "amorphous Zn₀.₆La₀.₄O₁.₂ on Si", "family": "amorphous insulators on silicon, germanium and other cubic channels", "design": {"channel": "Si", "host": "Zn", "guest": "La", "share": 0.4, "nitrogen": 0}, "what": "one cell of amorphous Zn₀.₆La₀.₄O₁.₂", "formula": "La20Zn30O60", "method": "Quenched from the melt with the learned potential PET-MAD, which also gave the vibrations, and relaxed with its cell in r²SCAN (our DFT code). The gap with vibrations is from one snapshot, so its difference from the gap at rest is noisy. A gap is at Γ. It passes over one filled level for every 20 anions, and up to as many empty ones that are spread over fewer than ten atoms. The optical permittivity is from r²SCAN in VASP.", "check_against_measurements": {"summary": "This method failed its check, against internal photoemission from one group on 12 channels and photoemission from seven groups on silicon. Between channels, a change in the insulator's conduction edge over the channel's valence edge was 0.68 eV off (root mean square), where 0.5 was allowed and predicting no change gives 0.70. A change of insulator was 0.69 eV off for electrons, against 0.64, and 0.87 for holes, against 0.92. Without silica, both were about twice as far off as predicting no change. Against internal photoemission, the conduction edges of insulators other than silica lay 0.5 eV too low on silicon, on average, and 0.5 eV too high on germanium. Barriers for holes were 0.7 eV too high on average, and Al₂O₃'s and HfO₂'s on silicon 0.9 to 2.3 eV too high. Nine of the alloy channels weren't compared, SiGe among them. The channel's gap, which the barrier for electrons subtracts, is unchecked, as are the density, the permittivity and the bonds.", "properties": {}}, "caveats": ["By our own rule, a cell is partly crystallised if its cations' strongest Bragg peak is over half a perfect crystal's. Glassy ones have 0.15 to 0.4 of it, and some lie between.", "The hybrid's gaps of these glasses can miss those of real films by about 2 eV either way. Silica's is 9.9 eV against a measured 8.9 (Afanas'ev and Stesmans, 2000)."], "quench_ps": 13.8, "partly_crystallised": false, "density_g_cm3": 5.782, "optical_permittivity_zz": 4.061, "gap_ev": {"r2scan": 2.618, "hse06": 3.723, "dielectric_dependent_pbe0": 4.42, "dielectric_dependent_pbe0_with_vibrations": 4.27}, "cations": {"La": {"anions_around": 6.55, "median_bond_angstrom": 2.475}, "Zn": {"anions_around": 3.867, "median_bond_angstrom": 1.96}}, "largest_force_left_ev_angstrom": 0.041, "structure_from_learned_potential": {"lattice_angstrom": [[11.816, 0.0, 0.0], [0.0, 11.816, 0.0], [0.0, 0.0, 11.816]], "sites_fractional": [["O", 0.7315, 0.949, 0.6867], ["O", 0.1803, 0.1224, 0.7719], ["O", 0.2719, 0.192, 0.5407], ["Zn", 0.7549, 0.6711, 0.525], ["O", 0.7171, 0.9715, 0.9942], ["La", 0.0841, 0.0952, 0.1619], ["O", 0.9884, 0.9142, 0.5768], ["O", 0.9126, 0.0318, 0.8268], ["O", 0.8119, 0.0328, 0.4076], ["Zn", 0.3455, 0.2794, 0.4222], ["O", 0.9674, 0.1878, 0.5999], ["La", 0.0248, 0.3737, 0.6683], ["O", 0.3415, 0.7727, 0.4593], ["Zn", 0.7554, 0.4007, 0.5337], ["La", 0.415, 0.1789, 0.1526], ["Zn", 0.3884, 0.4937, 0.998], ["La", 0.3183, 0.988, 0.8581], ["Zn", 0.6969, 0.7873, 0.7427], ["La", 0.8595, 0.6002, 0.9736], ["Zn", 0.898, 0.3758, 0.1752], ["La", 0.5177, 0.4963, 0.6284], ["O", 0.497, 0.0631, 0.7923], ["O", 0.662, 0.1574, 0.5673], ["La", 0.2314, 0.8843, 0.3311], ["O", 0.1005, 0.7259, 0.7246], ["O", 0.0806, 0.8439, 0.2068], ["O", 0.4696, 0.175, 0.3778], ["O", 0.4834, 0.6358, 0.0324], ["O", 0.1313, 0.5281, 0.2908], ["O", 0.6691, 0.1966, 0.8861], ["O", 0.9075, 0.6542, 0.5774], ["La", 0.969, 0.568, 0.4125], ["Zn", 0.703, 0.4668, 0.3278], ["O", 0.3109, 0.9493, 0.6481], ["O", 0.2133, 0.3708, 0.7724], ["O", 0.8608, 0.7841, 0.8115], ["Zn", 0.8958, 0.9121, 0.7098], ["Zn", 0.3018, 0.3215, 0.6419], ["Zn", 0.142, 0.3724, 0.2651], ["Zn", 0.6158, 0.0344, 0.8927], ["Zn", 0.5822, 0.5695, 0.9032], ["O", 0.9138, 0.3983, 0.5007], ["O", 0.66, 0.5301, 0.4692], ["O", 0.287, 0.7795, 0.8464], ["O", 0.4479, 0.372, 0.0871], ["Zn", 0.3546, 0.7314, 0.9827], ["O", 0.979, 0.4611, 0.0558], ["La", 0.7919, 0.1573, 0.7262], ["Zn", 0.0541, 0.0887, 0.8716], ["O", 0.9323, 0.5168, 0.7955], ["O", 0.5982, 0.0927, 0.184], ["O", 0.0997, 0.7368, 0.4215], ["O", 0.2732, 0.0389, 0.1772], ["Zn", 0.4468, 0.6655, 0.1933], ["La", 0.4958, 0.2818, 0.8606], ["O", 0.707, 0.4558, 0.9339], ["Zn", 0.5476, 0.0189, 0.3185], ["Zn", 0.2198, 0.2476, 0.8826], ["La", 0.5323, 0.7688, 0.4219], ["O", 0.1252, 0.5134, 0.5775], ["O", 0.8206, 0.725, 0.3784], ["O", 0.5994, 0.7191, 0.2375], ["Zn", 0.7454, 0.3026, 0.9819], ["Zn", 0.9419, 0.6653, 0.7353], ["O", 0.4571, 0.4865, 0.8349], ["Zn", 0.0537, 0.7646, 0.5729], ["O", 0.6595, 0.7075, 0.8835], ["O", 0.6893, 0.3906, 0.679], ["O", 0.8947, 0.2967, 0.8318], ["Zn", 0.3324, 0.7938, 0.6299], ["La", 0.616, 0.8092, 0.051], ["O", 0.0908, 0.2109, 0.9859], ["O", 0.115, 0.9509, 0.9484], ["La", 0.2622, 0.5838, 0.4541], ["O", 0.4588, 0.2845, 0.6778], ["O", 0.0831, 0.0391, 0.371], ["Zn", 0.3959, 0.4337, 0.227], ["La", 0.2338, 0.5804, 0.7795], ["La", 0.1308, 0.6595, 0.1283], ["Zn", 0.7147, 0.9947, 0.5301], ["La", 0.913, 0.8963, 0.9954], ["La", 0.1273, 0.0609, 0.5894], ["La", 0.463, 0.0914, 0.5967], ["O", 0.251, 0.5751, 0.9846], ["O", 0.3072, 0.7563, 0.1519], ["O", 0.8184, 0.2473, 0.1084], ["Zn", 0.616, 0.2171, 0.4221], ["La", 0.9355, 0.8925, 0.3468], ["O", 0.6264, 0.7152, 0.6106], ["O", 0.2914, 0.3096, 0.2671], ["Zn", 0.7552, 0.0906, 0.133], ["O", 0.3679, 0.4195, 0.5136], ["O", 0.0155, 0.2784, 0.2559], ["O", 0.0259, 0.7157, 0.9747], ["O", 0.411, 0.5629, 0.3113], ["La", 0.9052, 0.2031, 0.4108], ["Zn", 0.3733, 0.9148, 0.1353], ["O", 0.4464, 0.9038, 0.9949], ["O", 0.352, 0.1815, 0.9568], ["O", 0.3623, 0.6352, 0.6418], ["Zn", 0.1214, 0.8054, 0.8695], ["O", 0.5668, 0.955, 0.4695], ["O", 0.7305, 0.3142, 0.3794], ["Zn", 0.7932, 0.4305, 0.7913], ["Zn", 0.9849, 0.3307, 0.9633], ["Zn", 0.7598, 0.6773, 0.2365], ["O", 0.8228, 0.5154, 0.2361], ["O", 0.8085, 0.7492, 0.0973], ["O", 0.4395, 0.8998, 0.2836], ["O", 0.9024, 0.0145, 0.1644]]}, "structure_after_r2scan": {"lattice_angstrom": [[11.834, 0.49, -0.162], [0.49, 11.646, -0.047], [-0.162, -0.047, 11.899]], "sites_fractional": [["O", 0.7277, 0.972, 0.7009], ["O", 0.1733, 0.1148, 0.7707], ["O", 0.2759, 0.1835, 0.5337], ["Zn", 0.7658, 0.6785, 0.5347], ["O", 0.7209, 0.9799, 0.9853], ["La", 0.074, 0.0948, 0.1559], ["O", 0.9886, 0.9169, 0.5929], ["O", 0.9088, 0.0414, 0.8305], ["O", 0.8078, 0.0478, 0.4196], ["Zn", 0.3384, 0.2623, 0.4091], ["O", 0.9716, 0.2029, 0.5938], ["La", 0.0201, 0.3954, 0.6543], ["O", 0.347, 0.75, 0.4575], ["Zn", 0.7583, 0.4267, 0.5139], ["La", 0.4038, 0.1559, 0.144], ["Zn", 0.4101, 0.4882, 0.008], ["La", 0.321, 0.9783, 0.8538], ["Zn", 0.697, 0.7933, 0.7563], ["La", 0.8537, 0.6141, 0.9746], ["Zn", 0.8686, 0.3822, 0.1724], ["La", 0.5176, 0.4631, 0.6332], ["O", 0.4941, 0.0518, 0.7954], ["O", 0.6423, 0.1661, 0.5729], ["La", 0.2239, 0.8806, 0.3437], ["O", 0.1061, 0.7159, 0.7283], ["O", 0.0802, 0.8489, 0.2065], ["O", 0.478, 0.1824, 0.3506], ["O", 0.4946, 0.627, 0.039], ["O", 0.136, 0.5303, 0.2821], ["O", 0.6728, 0.2005, 0.8628], ["O", 0.9206, 0.641, 0.5829], ["La", 0.9695, 0.5702, 0.3988], ["Zn", 0.6506, 0.4822, 0.3219], ["O", 0.3141, 0.9361, 0.6432], ["O", 0.2068, 0.3696, 0.7628], ["O", 0.8582, 0.7882, 0.8159], ["Zn", 0.8944, 0.9176, 0.72], ["Zn", 0.2938, 0.3218, 0.628], ["Zn", 0.1306, 0.3738, 0.2427], ["Zn", 0.6525, 0.0294, 0.8454], ["Zn", 0.5852, 0.5793, 0.9052], ["O", 0.9157, 0.4061, 0.4809], ["O", 0.6521, 0.5595, 0.476], ["O", 0.2899, 0.7714, 0.8542], ["O", 0.4543, 0.3446, 0.0791], ["Zn", 0.3628, 0.73, 0.994], ["O", 0.9673, 0.4669, 0.0713], ["La", 0.8007, 0.1805, 0.7093], ["Zn", 0.0502, 0.0927, 0.8722], ["O", 0.9365, 0.5193, 0.8034], ["O", 0.5924, 0.0468, 0.173], ["O", 0.0986, 0.7373, 0.4251], ["O", 0.2582, 0.0379, 0.1828], ["Zn", 0.4685, 0.6538, 0.1988], ["La", 0.4871, 0.2648, 0.8739], ["O", 0.7186, 0.4679, 0.9317], ["Zn", 0.5432, 0.0156, 0.3229], ["Zn", 0.2102, 0.2454, 0.8732], ["La", 0.54, 0.7676, 0.4327], ["O", 0.1326, 0.494, 0.5462], ["O", 0.8227, 0.7352, 0.3849], ["O", 0.5995, 0.7367, 0.2425], ["Zn", 0.7574, 0.2978, 0.9612], ["Zn", 0.9514, 0.6681, 0.7427], ["O", 0.467, 0.4824, 0.84], ["Zn", 0.0517, 0.7594, 0.5758], ["O", 0.6557, 0.7223, 0.896], ["O", 0.7164, 0.3912, 0.6646], ["O", 0.8911, 0.3006, 0.8439], ["Zn", 0.3364, 0.7772, 0.6251], ["La", 0.617, 0.8428, 0.0641], ["O", 0.0921, 0.2154, 0.9847], ["O", 0.1119, 0.9505, 0.9526], ["La", 0.2691, 0.5686, 0.4441], ["O", 0.4489, 0.2832, 0.6885], ["O", 0.0704, 0.0404, 0.3786], ["Zn", 0.4129, 0.4027, 0.227], ["La", 0.252, 0.572, 0.7923], ["La", 0.1377, 0.6625, 0.127], ["Zn", 0.7147, 0.0025, 0.5371], ["La", 0.914, 0.9031, 0.9985], ["La", 0.1247, 0.059, 0.5879], ["La", 0.4642, 0.0851, 0.6041], ["O", 0.2635, 0.5697, 0.992], ["O", 0.3156, 0.7396, 0.1727], ["O", 0.7895, 0.2542, 0.1106], ["Zn", 0.6129, 0.2228, 0.4245], ["La", 0.9261, 0.8994, 0.3405], ["O", 0.6414, 0.7503, 0.6136], ["O", 0.2876, 0.3106, 0.2552], ["Zn", 0.7403, 0.0971, 0.1273], ["O", 0.3772, 0.4008, 0.5013], ["O", 0.0084, 0.2819, 0.2461], ["O", 0.028, 0.7167, 0.9715], ["O", 0.4827, 0.5208, 0.2968], ["La", 0.904, 0.2123, 0.3998], ["Zn", 0.3617, 0.9, 0.1566], ["O", 0.4256, 0.8953, 0.0143], ["O", 0.3416, 0.1682, 0.9526], ["O", 0.365, 0.6148, 0.6415], ["Zn", 0.1243, 0.8032, 0.8724], ["O", 0.5737, 0.958, 0.473], ["O", 0.7137, 0.3273, 0.3823], ["Zn", 0.7961, 0.444, 0.7908], ["Zn", 0.9883, 0.3477, 0.9652], ["Zn", 0.7597, 0.6813, 0.242], ["O", 0.7954, 0.5145, 0.2532], ["O", 0.8137, 0.7607, 0.1106], ["O", 0.4216, 0.9119, 0.3076], ["O", 0.8926, 0.0218, 0.1701]]}, "run_times": ["r²SCAN and HSE06 on the channel's crystal in our DFT code (8 atoms): 26 s on 16 vCPUs (Intel Xeon).", "melt, quench and vibrations of the glass with PET-MAD, 6 runs (110 atoms): 970 to 1,112 s each on 4 vCPUs (Intel Xeon).", "r²SCAN relaxation of the glass in our DFT code, 6 runs (110 atoms): 171 to 630 s each on 16 vCPUs (AMD EPYC, Intel Xeon).", "levels of the glass in our DFT code, once with HSE06 and twice with dielectric-dependent PBE0, 6 runs (110 atoms): 381 to 832 s each on 16 vCPUs (AMD EPYC).", "melt and quench of the insulator on the channel with PET-MAD, 10 runs (225 atoms): 616 to 3,151 s each on 16 vCPUs (AMD EPYC, Intel Xeon).", "r²SCAN relaxation of the stack in our DFT code, 10 runs (225 atoms): 190 to 814 s each on 16 vCPUs (AMD EPYC, Intel Xeon)."]}